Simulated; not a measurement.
{"formula": "In3Te", "space_group": "R-3m", "property": "orbital make-up of the electronic states", "method": {"name": "r²SCAN+rVV10, with Löwdin's projections of the states", "program": "our DFT code", "known_error": "In our tests on 61 crystals, our DFT code and VASP agreed within 0.05 eV on a centre and 1 point on a share nine times in ten, but another choice of orbitals often changes a share by 10 to 60% of itself, and typically moves a centre by 0.1 eV, or by 0.3 for an early metal's d and 0.7 for a metal's p."}, "notes": ["Our DFT code projects the states on free atoms' orbitals, made orthogonal by Löwdin's method, and our own script averages over energy, so counts and shares are approximate.", "A shell's centre is the mean energy of the middle 80% of its filled states, over all its element's atoms, and its marks are the means around their 10% and 90% points. Its count includes its share of the bonds, so a formally empty shell has one too.", "Energies are from the Fermi level, and states are counted down to −17 eV. A shell may have gaps between its marks, so its centre is a mean and needn't be a level. Weight in a distant band can pull a mark far out, and the centre too.", "Densities of states are of both spins, and are converged to about 5%, except beside narrow peaks and in dips. Those at the Fermi level are averaged over about 0.1 eV, so beside a steep edge they take in its tail.", "The rest of the states lies in shells that aren't named, such as most elements' outer s, or in no orbital, as between the atoms.", "These states are calculated without spin–orbit coupling, which would split In 5p and Te 5p."], "structure": {"cell": {"a": 4.147, "c": 23.181}, "sites": [["In", "3a", 0, 0, 0], ["In", "6c", 0, 0, 0.2498], ["Te", "3b", 0, 0, 0.5]], "relaxed_in": "r²SCAN+rVV10", "starting_structure": "a calculated one from the Alexandria database"}, "values": {"filled_shells": {"In 5s": {"electrons_per_atom": 1.3, "centre_eV": -5.09, "lower_mark_eV": -8.2, "upper_mark_eV": -1.4}, "In 5p": {"electrons_per_atom": 1.7, "centre_eV": null, "lower_mark_eV": null, "upper_mark_eV": -0.7}, "Te 5s": {"electrons_per_atom": 1.7, "centre_eV": -11.62, "lower_mark_eV": -12.7, "upper_mark_eV": -6.9}, "Te 5p": {"electrons_per_atom": 4.2, "centre_eV": -3.31, "lower_mark_eV": -6.3, "upper_mark_eV": -1.4}}, "states_at_the_fermi_level_per_eV_per_atom": 0.38, "mean_states_per_eV_per_atom_in_ranges_from_the_fermi_level": {"−1.5 to 0 eV": 0.36, "−0.3 to 0 eV": 0.36, "0 to 0.3 eV": 0.42, "0 to 1.5 eV": 0.46}, "shares_at_the_fermi_level_percent": {"In 5p": 63, "In 5s": 18, "Te 5p": 13, "Te 5s": 2, "the rest": 3}, "states_at_the_fermi_level_per_eV_per_atom_of_its_element": {"In 5s": 0.093, "In 5p": 0.32, "Te 5s": 0.036, "Te 5p": 0.2}}, "ground_state": {"method": "r²SCAN+rVV10", "program": "our DFT code", "energy_above_hull_meV_per_atom": 48, "magnetic_order": "none"}, "notes_on_the_results": {"notes": ["Part of In 5p lies far down, among the s bands, which pull its lower mark down to −9.4 eV, and can pull its centre too, which comes out at −3.62 eV, so neither is given as a value.", "Within 1.5 eV of the Fermi level the density of states, per eV and atom and averaged over about 0.1 eV, is highest (0.53) at the lower end of that range. Within 1.5 eV of the Fermi level it is lowest (0.28) at −0.45 eV."]}, "run_times": {"this_property": ["Our DFT code, r²SCAN+rVV10 single point with density of states (4 atoms, 10×10×10 k-mesh, 19×19×19 k-mesh for the density of states): 17 s on 16 vCPUs (AMD EPYC)."]}}